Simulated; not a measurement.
{"formula": "BaSi2O5", "space_group": "Pnma", "property": "orbital make-up of the electronic states", "method": {"name": "r²SCAN, with Löwdin's projections of the states", "program": "our DFT code", "known_error": "In our tests on 61 crystals, our DFT code and VASP agreed within 0.05 eV on a centre and 1 point on a share nine times in ten, but another choice of orbitals often changes a share by 10 to 60% of itself, and typically moves a centre by 0.1 eV, or by 0.3 for an early metal's d and 0.7 for a metal's p."}, "notes": ["Our DFT code projects the states on free atoms' orbitals, made orthogonal by Löwdin's method, and our own script averages over energy, so counts and shares are approximate.", "A shell's centre is the mean energy of the middle 80% of its filled states, over all its element's atoms, and its marks are the means around their 10% and 90% points. Its count includes its share of the bonds, so a formally empty shell has one too.", "What a shell has below the lowest energy that is counted, as in the 2s bands of N, O and F, is left out, so its count can be short.", "Energies are from the valence-band top, and states are counted down to −12 eV, or −17 for Ba 5p. A shell may have gaps between its marks, so its centre is a mean and needn't be a level. Weight in a distant band can pull a mark far out, and the centre too.", "The shares of the highest filled and the lowest empty state are means over any states that are degenerate with them. Those within 0.3 eV can differ, since a flatter band nearby can outweigh that state.", "The empty d shell of Ba is projected on for the shares, and not for the counts.", "The d shell of Ba is wide enough to take in part of the neighbours' states, so its weight in the filled states can be too high.", "These states are calculated without spin–orbit coupling, which would split Ba 5p.", "The remaining notes are on the crystal's structure and ground state.", "The gap in r²SCAN is typically 20 to 30% too narrow, by our tests."], "caution": "Some of these results are doubtful; see the notes after them.", "structure": {"cell": {"a": 13.557, "b": 7.7, "c": 4.633}, "sites": [["Ba", "4c", 0.0437, 0.25, 0.2152], ["Si", "8d", 0.1834, 0.5481, 0.6378], ["O", "4c", 0.3384, 0.25, 0.0448], ["O", "8d", 0.0865, 0.0375, 0.7619], ["O", "8d", 0.219, 0.0541, 0.3459]], "relaxed_in": "r²SCAN", "starting_structure": "a measured one from the Crystallography Open Database"}, "values": {"filled_shells": {"Ba 5p": {"electrons_per_atom": 5.9, "centre_eV": -9.83, "lower_mark_eV": -10.0, "upper_mark_eV": -9.0}, "Si 3p": {"electrons_per_atom": 0.9, "centre_eV": -4.47, "lower_mark_eV": -7.4, "upper_mark_eV": -1.2}, "O 2p": {"electrons_per_atom": 5.2, "centre_eV": -2.46, "lower_mark_eV": -6.6, "upper_mark_eV": -0.4}}, "shares_within_0.3_eV_of_the_valence_band_top_percent": {"O 2p": 94, "Si 3p": 2, "Ba 5d": 1, "the rest": 3}, "shares_within_0.3_eV_of_the_conduction_band_bottom_percent": {"Ba 5d": 3, "O 2p": 2, "Si 3p": 1, "the rest": 93}, "shares_of_the_highest_filled_state_percent": {"O 2p": 95, "Si 3p": 1, "the rest": 3}, "shares_of_the_lowest_empty_state_percent": {"Ba 5d": 2, "O 2p": 1, "Si 3p": 1, "the rest": 96}}, "ground_state": {"method": "r²SCAN", "program": "our DFT code", "energy_above_hull_meV_per_atom": 0, "magnetic_order": "none"}, "notes_on_the_results": {"notes": ["The highest energy at which Ba 5p holds most of the states is −9.68 eV, and the next band begins 0.75 eV above that.", "The rest of the states lies in shells that aren't named, such as most elements' outer s, or in no orbital, as between the atoms. At the conduction-band bottom it is so large that the named shells are a poor description. Most metals' empty p shells aren't projected on, so their neighbours' counts and shares take in part of that weight."]}, "run_times": {"this_property": ["Our DFT code, r²SCAN single point with density of states, 2 runs (32 atoms, 72 k-points, 384-point k-mesh for the density of states): 35 to 66 s each on 16 vCPUs.", "Of these, the runs added for the analysis of the shells used 9.3 vCPU-minutes.", "Of these, the runs added for the analysis of the band edges used 18 vCPU-minutes."]}}